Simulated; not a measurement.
{"formula": "CrO2F2", "space_group": "P2_1/c", "property": "effective masses", "method": {"name": "r²SCAN+rVV10 without spin–orbit coupling or phonons, as the bare bands' conductivity masses, averaged over each edge's carriers at 300 K", "program": "The DFT code and BoltzTraP2 26.3.1"}, "notes": ["The layers lie in the bc plane.", "A carrier's mass is the harmonic mean over directions.", "The distance to the next band is the least at one k-point, among the states within 0.1 eV of the edge.", "Coordinates of k are in the reciprocal axes of the conventional cell.", "The remaining notes are on the crystal's structure and ground state.", "In a chromate or an alkali metal's vanadate, the gap in r²SCAN+rVV10 can be too wide, as four were by 15 to 23% in our tests."], "caution": "Some of these results are doubtful; see the notes after them.", "values": {"electron_mass_mₑ": 7.8, "electron_masses_by_direction_mₑ": {"at 33° from the normal to the ab plane": 6.2, "at 33° from a": 7.2, "along b": 12}, "electron_mass_within_layers_mₑ": 8.4, "electron_density_of_states_mass_mₑ": 14, "effective_density_of_conduction_states_at_300_K_per_cm3": 1.3e+21, "conduction_bottom_at": "near k = (0.4, 0.2, 0.3)", "distance_to_the_next_conduction_band_eV": 0.0, "hole_mass_mₑ": 20, "hole_masses_by_direction_mₑ": {"along b": 16, "at 41° from the normal to the bc plane": 20, "at 41° from c": 28}, "hole_mass_within_layers_mₑ": 19, "hole_density_of_states_mass_mₑ": 25, "effective_density_of_valence_states_at_300_K_per_cm3": 3.2e+21, "valence_top_at": "near k = (0.4, 0.2, 0.3)", "distance_to_the_next_valence_band_eV": 0.0}, "structure": {"cell": {"a": 5.717, "b": 4.853, "c": 8.823, "beta": 93.06}, "sites": [["Cr", "4e", 0.1924, 0.0574, 0.3749], ["O", "4e", 0.3049, 0.1755, 0.9409], ["O", "4e", 0.3969, 0.6126, 0.8133], ["F", "4e", 0.0456, 0.1759, 0.2056], ["F", "4e", 0.1527, 0.6398, 0.0474]], "relaxed_in": "r²SCAN+rVV10", "starting_structure": "a measured one from the Crystallography Open Database"}, "ground_state": {"method": "r²SCAN+rVV10", "program": "dft", "energy_above_hull_meV_per_atom": 115, "magnetic_order": "none"}, "notes_on_the_results": {"notes": ["A check of the slopes at some points suggests that the interpolation makes the holes about 8% too light.", "The remaining notes are on the crystal's structure and ground state.", "Started from a learned potential's guess instead, DFT relaxes the crystal into another form, with space group P2_1/c and 13.88 Å³ per atom, which is 10 meV per atom lower, and which the energy above the hull doesn't count."], "on_the_method": {"known_error": "We have no test on bands as narrow as its electrons' and holes', whose masses depend strongly on the functional, and whose real carriers often hop as small polarons."}}, "run_times": {"this_property": ["r²SCAN+rVV10 single point with band energies, 5 runs (20 atoms, 36 k-points): from 7 s (bands at 66 k-points) to 44 s (bands at 320 k-points) on 16 vCPUs (AMD EPYC), summing to 2.4 min.", "r²SCAN+rVV10 single point with band energies (20 atoms, 36 k-points, bands at 2 k-points): 14 s on 4 vCPUs (AMD EPYC).", "BoltzTraP2, band interpolation and Boltzmann transport (20 atoms, 14 bands, 400 irreducible k-points): 7 s on 4 vCPUs (Intel Xeon).", "Together these used 39 vCPU-minutes."]}}